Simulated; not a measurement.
{"formula": "AgPO3", "space_group": "P2_1/c", "property": "point defect", "of": {"defect": "Cl on O's site", "site": ["O", "4e", 0.1174, 0.4928, 0.6679]}, "method": {"name": "r²SCAN supercell at one k-point, searched from several starting structures in PBEsol, corrected for its size, and set against HSE06's band edges", "program": "VASP 6.6.1, with our DFT code for the band edges and the permittivity, and pydefect 0.10.1 for the correction"}, "notes": ["The remaining notes are on the crystal's structure and ground state.", "A crystal with this formula and space group has been made, but this one began from another, predicted structure, and needn't have the same arrangement of atoms.", "r²SCAN puts Cu's and Ag's filled d levels too high, so such a compound's gap is typically 0.8 to 1.5 eV too narrow, and can close."], "caution": "Some of these results are doubtful; see the notes after them.", "structure": {"cell": {"a": 5.825, "b": 4.278, "c": 11.272, "beta": 109.72}, "sites": [["Ag", "4e", 0.1685, 0.139, 0.4222], ["P", "4e", 0.3563, 0.6277, 0.6709], ["O", "4e", 0.1174, 0.4928, 0.6679], ["O", "4e", 0.4335, 0.6309, 0.2868], ["O", "4e", 0.3842, 0.7256, 0.0565]], "relaxed_in": "r²SCAN", "starting_structure": "a calculated one from the Alexandria database"}, "values": {"host_band_gap_eV": 3.82, "stable_charges": [1, -1], "transition_levels": [{"charges": "+1/-1", "above_valence_band_eV": 2.24, "below_conduction_band_eV": 1.58}], "formation_energy_with_fermi_level_at_valence_band_top_eV": {"+1": -0.3, "0": 2.68, "-1": 4.18}, "formation_energy_with_fermi_level_in_mid_gap_eV": 1.61, "growth_for_these_energies": {"favours_the_defect": "most", "chemical_potentials_from_elements_at_0_K_eV": {"Cl": -1.28, "O": -2.11}, "in_equilibrium_with": ["elemental Ag", "solid AgCl from the Materials Project", "solid P₂O₅ from the Materials Project"]}}, "ground_state": {"method": "r²SCAN", "program": "our DFT code", "energy_above_hull_meV_per_atom": 14, "magnetic_order": "none"}, "notes_on_the_results": {"notes": ["Charges from +1 to −1 were calculated, in a supercell of 80 atoms whose images lie 10.4 Å apart. There, at one mean-value k-point, away from Γ, VASP relaxed 13 defect structures with PBEsol, and then, with r²SCAN, the best at each charge that the defect held. A relaxation stops, often at its first step in the second functional, once it is predicted to gain under 4 meV more in the first or 8 meV in the second, and that gain is counted. One that runs out of steps may have up to 50 meV left. The size correction (after Kumagai and Oba) uses a static permittivity of 7.1 to 10.5 by axis. Of three sites it is on the one that is lowest at a charge of +1, by 0.28 and 1.57 eV in PBEsol. Its other charges were started only there, and on another site its levels may differ.", "Aligned by the mean electrostatic potential, HSE06's valence-band top lies 0.89 eV below r²SCAN's, and its conduction-band bottom 0.42 eV above r²SCAN's, whose gap is 2.51 eV with the supercell's settings. Unless it is said below, a deep level stays put while those edges move, so its depth changes by that edge's shift.", "The level (+1/−1) takes more than one electron at once (negative U), and there the charge 0 lies 0.74 eV higher.", "At a charge of +1, it has 1 P at 2.00 Å and 1 Ag at 2.63 Å, where O had 1 P at 1.50 Å and 1 Ag at 2.27 Å, and lies 0.3 Å off the site. At a charge of −1, it has 3 Ag at 2.43 to 2.62 Å, where O had 1 P at 1.50 Å and 1 Ag at 2.27 Å (of which 1 P is now 3.43 Å away), and lies 0.6 Å off the site, and one P atom has moved 1.4 Å away from the defect's site.", "Cl₂ and O₂ are taken as no richer than at 1000 K and 1 bar, and all else is at 0 K. With the Fermi level less than 0.30 eV above the valence-band top its energy is below zero, so it would form until it had pushed the Fermi level back.", "Only the nearest neighbours are listed, so longer bonds may be left out. HSE06 often makes so wide a gap too narrow, by a few tenths of an eV or, in the widest, by over 2 eV, so levels may lie further from one edge or both than is given, and one just inside the true gap may be missed. The edges' error also passes into the formation energies of charged states, and of those with a shallow or localised carrier.", "The remaining notes are on the crystal's structure and ground state.", "The crystal's relaxation moved far from the starting structure.", "The crystal lies 14 meV per atom above another structure of this formula, a measured one (COD 2229539) in space group P2_1/c too but with its atoms arranged differently."], "on_the_method": {"known_error": "Twenty donors' levels were 0.15 eV from measured ones on average, but the seven deeper than 0.1 eV were 0.4 off and the worst 1.4; formation energies were 0.5 eV off for Schottky and Frenkel pairs, nearly all in halides, and a like calculation of neutral oxygen vacancies was 0.8 eV off."}}, "run_times": {"this_property": ["Our DFT code, r²SCAN single point (20 atoms, 36 k-points): 13 s on 4 vCPUs (Intel Xeon).", "Our DFT code, r²SCAN single point (20 atoms, 150 k-points): 10 s on 16 vCPUs (Intel Xeon).", "Our DFT code, HSE06 single point (20 atoms, 40 k-points): 70 s on 16 vCPUs (Intel Xeon).", "Our DFT code, r²SCAN single point with band energies (20 atoms, 80 k-points, bands at 4 k-points): 25 s on 4 vCPUs (Intel Xeon).", "Our DFT code, r²SCAN DFPT Γ-point phonons, permittivity and Born charges with their ground state (20 atoms, 60 k-points, further k-points of its own for the field's response): 87 s on 16 vCPUs (Intel Xeon).", "pydefect, finite-size charge corrections, 12 runs: 1 to 3 s each on 4 vCPUs (AMD EPYC), summing to 20 s.", "Its runs, timed or not, include those on the perfect crystal, and any on an element, but not those behind its hull of competing phases."]}}